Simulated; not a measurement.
{"formula": "Yb2Sn2O7", "space_group": "Fd-3m", "property": "lattice thermal conductivity", "of": {"temperature_K": 300}, "method": {"name": "the phonons' Boltzmann equation with three-phonon, four-phonon and isotope scattering but none by spins, and wave-like tunnelling between branches, on forces from r²SCAN", "program": "The DFT code, phono3py 4.13 and FourPhonon 1.3, with our own scripts for the force constants", "known_error": "In our test of r²SCAN near 300 K on 44 crystals that are bonded in three dimensions, it lay typically 13% above single crystals' measured values and 50% above polycrystals', and one in ten was off by a factor of 2. None of those was a metal or a magnet, or held hydrogen."}, "notes": ["The crystal is taken as perfectly ordered, and any mixing of its elements on one kind of site, as in a solid solution, would usually lower the conductivity, and greatly if their masses differ widely.", "The conductivity is a mean over directions, for the perfect lattice as it is at 0 K, whether or not that survives to this temperature.", "The force constants were fitted to the forces in 32 randomly displaced supercells, with Born charges found by perturbation theory with PBEsol+U, on the crystal as relaxed in that, with a U of 5.4 eV on Yb.", "The forces are those of the ferromagnetic state that was calculated, at 0 K. Heat that the spins carry is left out, and so is their scattering of phonons. That scattering would lower the lattice's part, above all where the spins are disordered. In our test at 300 K, MnF₂, MnO and MnTe, and NiO and Fe₂O₃ with a U, came out at 0.7 to 1.4 times their measured conductivities, but Cr₂O₃ at 3.4 times.", "The strongest bonds set the cubic forces' share, which says little of a loosely held atom.", "The carriers' medians are weighted by the heat that each mode carries, and that of the free path needn't be the product of the other two. These medians follow whichever modes still carry the heat, so more scattering can raise them.", "Branches are counted from the lowest at each wavevector.", "The phonons' mesh has 343 wavevectors, and a listed mode's share of the heat is that of all its equivalent wavevectors together. The modes nearest Γ also stand for the longer waves that the mesh misses, so their shares, and those of the lowest frequencies, depend on the mesh.", "Tunnelling between branches is in the conductivity, and is left out of the shares of the heat and of the medians.", "The heat capacity and the diffusivity too are the vibrations' alone.", "Wavevectors q are in the reciprocal axes of the conventional cell.", "The values leave out spin–orbit coupling.", "The remaining notes are on the crystal's structure and ground state.", "r²SCAN binds trivalent Yb too weakly, by about 0.6 eV for each Yb atom beyond its usual error, and divalent YbCl₂ by 0.4, in our tests against measurement. It also puts Yb's filled 4f levels too high, which narrows the gap of a compound of divalent Yb or closes it.", "Beside the open 4f shell of trivalent Ce, Eu or Yb, the gap in r²SCAN usually opens at the 4f levels, and was 4 to 8 times too narrow in our tests on five oxides.", "With spin–orbit coupling a gap in r²SCAN is usually too narrow, so it needn't be nearer the real one than the gap without.", "r²SCAN can choose the wrong magnetic order, or give one to a crystal that really has none."], "caution": "Some of these results are doubtful; see the notes after them.", "values": {"conductivity_W_per_m_K": 4.4, "isotopically_pure_conductivity_W_per_m_K": 4.4, "conductivity_in_100_nm_grains_W_per_m_K": 2.6, "frequency_below_which_heat_is_carried_in_100_nm_grains_cm-1": {"50%": 63, "90%": 265}, "percent_of_heat_by_the_lowest_three_branches_in_100_nm_grains": 57, "lattice_thermal_diffusivity_mm2_per_s": 1.7, "isochoric_heat_capacity_MJ_per_m3_K": 2.59, "heat_carriers": {"median_free_path_nm": 97, "median_speed_km_per_s": 3.3, "median_lifetime_ps": 18, "percent_of_heat_capacity_that_carries_half_the_heat": 0.2}, "frequency_below_which_heat_is_carried_cm-1": {"50%": 48, "90%": 190}, "percent_of_heat_by_frequency_cm-1": {"0 to 50": 52, "50 to 100": 28, "100 to 150": 7, "150 to 200": 3, "200 to 250": 3, "250 to 300": 2, "over 300": 5}, "percent_of_heat_by_branch": {"1": 25, "2": 29, "3": 21, "4": 1, "5": 0, "6": 2, "7 to 66": 21}, "modes_that_carry_the_most_heat": [{"branch": 1, "at": "q = (1/7, 1/7, 1/7)", "equivalent_wavevectors": 8, "frequency_cm-1": 28, "speed_km_per_s": 3.3, "lifetime_ps": 73, "percent_of_heat": 13.4}, {"branch": 2, "at": "q = (1/7, 1/7, 1/7)", "equivalent_wavevectors": 8, "frequency_cm-1": 28, "speed_km_per_s": 3.3, "lifetime_ps": 73, "percent_of_heat": 13.4}, {"branch": 3, "at": "q = (2/7, 0, 0)", "equivalent_wavevectors": 6, "frequency_cm-1": 56, "speed_km_per_s": 5.6, "lifetime_ps": 29, "percent_of_heat": 10.5}, {"branch": 3, "at": "q = (1/7, 1/7, 1/7)", "equivalent_wavevectors": 8, "frequency_cm-1": 48, "speed_km_per_s": 5.7, "lifetime_ps": 19, "percent_of_heat": 9.8}, {"branch": 2, "at": "q = (2/7, 2/7, 0)", "equivalent_wavevectors": 12, "frequency_cm-1": 45, "speed_km_per_s": 2.9, "lifetime_ps": 24, "percent_of_heat": 3.8}, {"branch": 2, "at": "q = (3/7, 1/7, 1/7)", "equivalent_wavevectors": 24, "frequency_cm-1": 50, "speed_km_per_s": 2.8, "lifetime_ps": 13, "percent_of_heat": 3.7}, {"branch": 2, "at": "q = (2/7, 0, 0)", "equivalent_wavevectors": 6, "frequency_cm-1": 30, "speed_km_per_s": 3.1, "lifetime_ps": 31, "percent_of_heat": 3.5}, {"branch": 1, "at": "q = (2/7, 0, 0)", "equivalent_wavevectors": 6, "frequency_cm-1": 30, "speed_km_per_s": 3.1, "lifetime_ps": 31, "percent_of_heat": 3.5}], "heat_capacity_weighted_anharmonic_linewidth_percent_of_frequency": 3.3, "cubic_forces_at_classical_thermal_displacements_percent_of_harmonic": 14, "four_phonon_percent_of_heat_carrying_phonons_scattering": 7, "tunnelling_percent_of_conductivity": 11}, "structure": {"origin_choice": 2, "cell": {"a": 10.319}, "sites": [["Yb", "16c", 0, 0, 0], ["Sn", "16d", 0.5, 0.5, 0.5], ["O", "8a", 0.125, 0.125, 0.125], ["O", "48f", 0.4104, 0.125, 0.125]], "relaxed_in": "r²SCAN", "starting_structure": "a calculated one from the Materials Project"}, "ground_state": {"method": "r²SCAN", "program": "dft", "energy_above_hull_meV_per_atom": 0, "magnetic_order": "ferromagnetic", "kind_of_order_is_decided_in_this_method": false}, "notes_on_the_results": {"notes": ["The conductivity would be 8% higher without four-phonon scattering, and unchanged in the relaxation-time approximation.", "Our own correction for the longest sound waves, which phono3py's mesh samples poorly, gives 21% of the conductivity.", "The grains' walls are taken to scatter every phonon. The conductivity in grains includes 0.48 W/(m K) of tunnelling, which was calculated again with the walls' scattering added to the modes' widths.", "Tunnelling isn't calculated again for the mean values without four-phonon scattering and with one isotope of each element, but is held at 0.49 W/(m K).", "By the fitted force constants, the lowest optical mode at Γ is 72 cm⁻¹, with 99% of its kinetic energy on Yb; and the lowest mode of the waves that double the cell, at L, is 70 cm⁻¹, moving the atoms mostly across the wavevector, with 89% of its kinetic energy on Yb. A mode can be low because its atoms are heavy, so these shares needn't show which atom is held most loosely.", "The fitted force constants give no imaginary phonon.", "Its harmonic spectrum, by frozen waves, isn't settled, since shifts of the atoms by about 0.003 Å changed the energy or the moments by more than harmonic forces allow. So its stability isn't known, and the same may have spoilt the numbers here.", "The remaining notes are on the crystal's structure and ground state.", "The magnetic order is undecided, since the lowest states are too close to rank with confidence.", "The gap depends on the order: in r²SCAN and on the same k-points, another state, with opposed spins and no net moment, has a gap that is 0.10 eV wider."]}, "run_times": {"this_property": ["Drawing of randomly displaced supercells: 1 s on 4 vCPUs (AMD EPYC).", "r²SCAN single point, 36 runs (spin-polarised): from 28 s (66 atoms, 9 k-points) to 2.8 min (110 atoms, 16 k-points) on 16 vCPUs, summing to 47 min.", "PBEsol+U single point, 5 runs (22 atoms, spin-polarised): from 12 s (3×3×3 k-mesh, light settings) to 36 s (5×5×5 k-mesh) on 4 vCPUs (AMD EPYC), summing to 1.9 min.", "PBEsol+U search for the lowest filling of the orbitals, 2 runs (22 atoms, 2×2×2 k-mesh, spin-polarised, light settings): 10 s to 2.0 min each on 4 vCPUs (AMD EPYC).", "PBEsol+U relaxation (22 atoms, 4×4×4 k-mesh, spin-polarised, 5 steps): 92 s on 4 vCPUs (AMD EPYC).", "PBEsol+U single point with band energies, 2 runs (22 atoms, 5×5×5 k-mesh, spin-polarised): 26 s (bands at 2 k-points) and 50 s (bands at 20 k-points) on 4 vCPUs (AMD EPYC).", "PBEsol+U DFPT permittivity and Born charges with their ground state (22 atoms, 5×5×5 k-mesh, 6×6×6 k-mesh for the field's response in a reduced basis, spin-polarised): 4.7 min on 16 vCPUs (AMD EPYC).", "phono3py and FourPhonon, phonon Boltzmann transport with three-phonon scattering and randomly sampled four-phonon processes, after a fit of force constants to given forces (22 atoms, 343 three-phonon q-points): 1.7 min on 16 vCPUs (AMD EPYC).", "Together these used 15 vCPU-hours."]}}